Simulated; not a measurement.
{"formula": "Na3LiNp2Se6", "space_group": "C2/m", "property": "electric field gradients and quadrupole couplings", "method": {"name": "r²SCAN+rVV10", "program": "dft", "known_error": "In our tests on 74 crystals, none a known magnet or with a U, 83 quadrupole couplings lay typically 10% from the measured ones, but small ones can be far off, and in four salts with nearly degenerate d orbitals Fe's Mössbauer splittings were mostly 1.6 to 3 times too large."}, "notes": ["The gradients are for atoms at rest. Vzz is the tensor's principal value of largest size. A coupling is the size of eQVzz/h, for the isotope's tabulated quadrupole moment Q (Stone, IAEA, INDC(NDS)-0833, 2021). A site's number counts its element's sites in the structure's order.", "Spin–orbit coupling is left out, which can move the gradients at and beside Np. In our tests it moved some heavy elements' by next to nothing, and Bi's in Bi₂Se₃ by over half.", "The remaining notes are on the crystal's structure and ground state.", "A partly filled 5f shell has several states in r²SCAN, and a calculation can end in one that is up to 0.1 eV per atom above the lowest, with another gap and another ranking of the magnetic orders.", "The ground state's moments on neptunium are the spins alone, without the orbital moments that spin–orbit coupling brings. The real moments on neptunium, and their order, may be quite different, or they may vanish.", "r²SCAN puts the filled 5f levels of neptunium too high and the empty ones too low, so the real gap may be much wider than r²SCAN's.", "With spin–orbit coupling a gap in r²SCAN+rVV10 is usually too narrow, so it needn't be nearer the real one than the gap without.", "r²SCAN+rVV10 can choose the wrong magnetic order, or give one to a crystal that really has none."], "caution": "Some of these results are doubtful; see the notes after them.", "values": {"sites": {"Na1": {"Vzz_1e21_V_per_m2": -0.44, "asymmetry": 0.03, "Vzz_axis": "towards a neighbouring Se", "isotope": "23Na", "quadrupole_coupling_size_MHz": 1.11, "highest_NQR_line_MHz": 0.555}, "Na2": {"Vzz_1e21_V_per_m2": 0.22, "asymmetry": 0.92, "Vzz_axis": "at 83° to its shortest bond (to Se)", "isotope": "23Na", "quadrupole_coupling_size_MHz": 0.553, "highest_NQR_line_MHz": 0.313}, "Li": {"Vzz_1e21_V_per_m2": 0.015, "asymmetry": 0.11, "isotope": "7Li", "quadrupole_coupling_size_MHz": 0.014, "highest_NQR_line_MHz": 0.007}, "Np": {"Vzz_1e21_V_per_m2": null}, "Se1": {"Vzz_1e21_V_per_m2": -0.59, "asymmetry": 0.21}, "Se2": {"Vzz_1e21_V_per_m2": -0.57, "asymmetry": 0.13}}}, "structure": {"cell": {"a": 7.13, "b": 12.342, "c": 7.208, "beta": 109.22}, "sites": [["Na", "2a", 0, 0, 0], ["Na", "4g", 0, 0.337, 0], ["Li", "2d", 0, 0.5, 0.5], ["Np", "4h", 0, 0.167, 0.5], ["Se", "4i", 0.2359, 0, 0.7309], ["Se", "8j", 0.2476, 0.3294, 0.7306]], "relaxed_in": "r²SCAN+rVV10", "starting_structure": "a calculated one from the Alexandria database"}, "ground_state": {"method": "r²SCAN+rVV10", "program": "dft", "energy_above_hull_meV_per_atom": 0, "magnetic_order": "antiferromagnetic"}, "notes_on_the_results": {"notes": ["In 10²¹ V/m², Vzz comes out as +6.96 (asymmetry 0.15) at Np. That isn't given as a value, since the f shell may be partly filled, and this calculation can't be relied on for which of its orbitals are filled.", "The gradients are those of the magnetic state, whose order, uneven filling of the orbitals or slight distortion can give a site a gradient or an asymmetry that the structure's symmetry forbids. Where it makes a site's atoms differ, the largest is given. Vzz runs from −0.57 to −0.53 at Se2. An NQR line leaves out the hyperfine field of that order, which would split it.", "Where the asymmetry is near 1, Vzz's sign and axis say little.", "The remaining notes are on the crystal's structure and ground state.", "The ground state's band edges weren't searched for again with spin–orbit coupling, so its gap with that may be too wide."]}, "run_times": {"this_property": ["r²SCAN+rVV10 single point with electric field gradients (24 atoms, 80 k-points, spin-polarised): 14 min on 16 vCPUs (AMD EPYC)."]}}